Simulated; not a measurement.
{"formula": "MgV2O4", "space_group": "I4_1/a", "property": "vacancy", "of": {"defect": "V vacancy", "charge": 0}, "method": {"name": "r²SCAN+U (U = 1 eV on V) supercell, relaxed in a fixed cell", "program": "dft"}, "notes": ["It is in an antiferromagnetic supercell of 112 atoms that repeats every 11.9 Å.", "With a U, the energy of elemental V has a shift that is fitted to measured formation enthalpies.", "In the compound the chemical potential of V is at most its element's, and wherever it is lower, the vacancy costs less by as much.", "Only the neutral defect was calculated, though in a crystal with a gap a charged one may cost less.", "The remaining notes are on the crystal's structure and ground state.", "In our tests on oxides, the gap in r²SCAN with a U missed measured ones by 0.5 eV on average, and was about as often too wide as too narrow.", "r²SCAN+U can choose the wrong magnetic order, or give one to a crystal that really has none.", "With a U, an order of the d orbitals can distort a crystal far more than it really does."], "structure": {"origin_choice": 2, "cell": {"a": 5.991, "c": 8.342}, "sites": [["Mg", "4a", 0, 0.25, 0.125], ["V", "8d", 0, 0, 0.5], ["O", "16f", 0.0083, 0.0189, 0.7396]], "relaxed_in": "r²SCAN+U (U = 1 eV on V)", "starting_structure": "a measured one from the Crystallography Open Database"}, "values": {"formation_energy_with_its_atom_put_in_its_element_eV": 3.98, "element_as": "V's fitted energy", "change_of_net_moment_muB": 1.0}, "ground_state": {"method": "r²SCAN+U", "program": "dft", "energy_above_hull_meV_per_atom": 0, "magnetic_order": "antiferromagnetic"}, "notes_on_the_results": {"notes": ["Relaxing moves the nearest atoms: 6 O by 0.16 to 0.27 Å outwards.", "The crystal's gap in r²SCAN+U is 1.42 eV, and the vacancy leaves 5.0 empty states in it, about 0.9 eV above the valence band. Its filled levels lie up to about 0.1 eV above the valence band.", "If V's charge in the crystal is +3, as was assumed, its vacancy leaves three holes. A U can hold them on single atoms, so relaxations were started with them on chosen atoms, and with none chosen. In the lowest, they go mainly to 3 V at 3.0 Å from the empty site. The moment within those atoms' spheres is 0.8 μB, against 1.5 in the crystal. Every start ended in that state. No start put a lone hole on a single anion. Other placements may be lower.", "A learned potential (PET-OMat) gave DFT its first guess, and found no other low minimum by pushing the atoms around this vacancy. Three further starting structures for DFT had a new bond or two between the vacancy's anions. Those gave no clearly lower form. Also relaxed: the same site from a starting structure with bonded anions, 0.04 eV higher (its largest move is O's 0.31 Å and its highest filled level lies about 0.3 eV above the valence band).", "The remaining notes are on the crystal's structure and ground state.", "The crystal's relaxation began in space group Fd-3m with 14 atoms in the primitive cell, and didn't keep that symmetry."]}, "run_times": {"this_property": ["The learned potential PET-OMat, relaxations of a supercell with a vacancy (111 atoms, 1 defect position): 2.6 min on 16 vCPUs (AMD EPYC).", "r²SCAN+U relaxation in a fixed cell, 12 runs (2×2×2 k-mesh, spin-polarised): from 2.6 min (112 atoms, 5 steps) to 27 min (111 atoms, 30 steps) on 16 vCPUs (AMD EPYC), summing to 2.6 h.", "r²SCAN+U relaxation in a fixed cell (111 atoms, 2×2×2 k-mesh, spin-polarised, 18 steps): 33 s on one H100 GPU.", "r²SCAN+U single point (28 atoms, 32 k-points, spin-polarised): 15 s on 4 vCPUs (AMD EPYC).", "r²SCAN+U single point, 3 runs (spin-polarised): from 11 s (28 atoms, 64 k-points) to 3.0 min (111 atoms, 16 k-points) on 16 vCPUs (AMD EPYC), summing to 5.8 min.", "Together these used 44 vCPU-hours and 33 s of an H100.", "Its runs, timed or not, include those on the perfect crystal, but not any shared ones behind its element's energy."]}}